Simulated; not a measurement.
{"formula": "YCuZnAs2", "space_group": "P3m1", "property": "band gap under pressure", "method": {"name": "r²SCAN, from cells of slightly less and more volume with the shape and atoms relaxed, at 0 K", "program": "dft", "known_error": "In our tests of r²SCAN on nine mostly stiff crystals without moments, the gap's dE/d ln V was on average 1.0 eV from the measured one and its dE/dP 7 meV per GPa, though a soft crystal's error per GPa can be many times that."}, "caution": "The crystal's structure or ground state is in some doubt; see the notes after the results.", "values": {"gap_slope_with_pressure_meV_per_GPa": -23.5, "gap_slope_with_log_volume_eV": 2.04, "least_direct_gap_slope_with_log_volume_eV": -1.45, "hydrostatic_bulk_modulus_GPa": 86.8}, "structure": {"cell": {"a": 4.092, "c": 6.717}, "sites": [["Y", "1a", 0, 0, 0], ["Cu", "1b", "1/3", "2/3", 0.3427], ["Zn", "1c", "2/3", "1/3", 0.6059], ["As", "1b", "1/3", "2/3", 0.731], ["As", "1c", "2/3", "1/3", 0.2377]], "relaxed_in": "r²SCAN", "starting_structure": "a calculated one from the Materials Project"}, "ground_state": {"method": "r²SCAN", "program": "dft", "energy_above_hull_meV_per_atom": 9, "band_gap_eV": 0.2, "magnetic_order": "none"}, "notes_on_the_results": {"notes": ["With 1% less and more volume (steps of 0.01 in ln V), and the shape and atoms relaxed, the pressure changes by +0.89 and −0.85 GPa, which is a bulk modulus of 86.8 GPa. Each 1% of volume changes a by 0.32% and c by 0.35%.", "The r²SCAN gap changes by −21 meV when squeezed and by +20 meV when stretched, so dE/d ln V is 2.04 eV and dE/dP is −23.5 meV per GPa.", "The least direct gap changes by +13 meV when squeezed and by −16 meV when stretched, so its dE/d ln V is −1.45 eV and its dE/dP is 16.7 meV per GPa.", "The remaining notes are on the crystal's structure and ground state.", "In r²SCAN, a gap as narrow as this crystal's is often half the real one, or less."]}, "run_times": {"this_property": ["r²SCAN relaxation in a fixed cell, 5 runs (5 atoms, 450 k-points): from 13 s (1 step) to 30 s (5 steps) on 4 vCPUs (AMD EPYC), summing to 1.7 min.", "r²SCAN single point with band energies, 3 runs (5 atoms, 288 k-points, bands at 174 k-points): 16 to 22 s each on 4 vCPUs (AMD EPYC), summing to 59 s.", "Together these used 11 vCPU-minutes."]}}